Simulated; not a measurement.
{"film": "amorphous In–Ga–Zn oxide (In:Ga:Zn = 3:1:1)", "defect": "an oxygen vacancy", "method": "Plane-wave PAW DFT in VASP 6.6.1, with the potentials In_d, Ga_d_GW, Zn, O and H, at 450 eV, in a periodic amorphous cell of about 72 metal atoms, made self-consistent at the one k-point (¼, ¼, ¼). Each run begins with a rough one in PBEsol, which in a charged cell gives a BRMIX warning, as it starts from neutral atoms. Every run is a single point at a structure that r²SCAN relaxed in our DFT code, in a cell that a learned potential had quenched. A defect's structure is a minimum from a search about one site. It needn't be the lowest there, nor its charge the stable one. The cell has one defect for about 100 O, and a uniform background cancels any charge. Its O are matched to the perfect film's by the least movement, which also names any vacant site, and a distance from the defect is from the nearest of that site and its H. r²SCAN and LAK are meta-GGAs, and HSE06 is a screened hybrid. A shift is a core electron's binding energy, as XPS sees it, less its element's mean in the perfect cell. An initial-state shift has no hole, and is that of the depth of r²SCAN's 1s level, for the metals too. A shift with the hole comes from the cost in total energy of taking an electron from one atom's O 1s, In 3d, Ga 2p or Zn 2p shell and out of the cell, while the valence electrons relax, without spin, and the atoms and the other core electrons are held. That cost less the 1s level's depth is set against its mean over eight O, or two atoms of that metal, drawn at random from the perfect cell, and the difference is added to the initial-state shift. A defect's cell is aligned with the perfect one on the levels of the half of the atoms that lie furthest from the defect. The atoms described are any hydroxyl's O, the nearest metal to any H on metal and, where electrons are trapped, the nearby metal or pair of metals whose spheres gain most s electrons in r²SCAN. Beside an H, those must also match the metals that hold the electrons in our DFT code. If that leaves no O or no metal, the most changed one is added, which is that within 4 Å whose 1s level the defect moves most, up or down. In, Ga and Zn count as bonded to O within 2.65, 2.35 and 2.5 Å, and to H within 2.45, 2.2 and 2.25, and H to O within 1.3.", "film's_making": "The film is modelled by 8 cubic, periodic and stoichiometric cells of 168 atoms, with no surface and no hydrogen of their own. A learned potential cooled each from a melt, at 10 K/ps from 1,900 to 700 K, at no pressure. r²SCAN relaxed the cells to zero pressure, though a cube keeps a shear stress of about 1 GPa, and aged them: it put a vacancy (neutral, and +2) or a proton at each O, or a hydride beside each metal atom, relaxed, undid that and relaxed again, and kept any form that was over 0.04 eV lower with no O–O or metal–metal bond. A wider search can still find lower ones. A sputtered or ALD film isn't made so, and its structure may differ.", "known_errors": "An initial-state shift can have the wrong sign beside a defect: in our first 450 or so defects, r²SCAN's hole added 0.4 to 1.0 eV at a hydroxyl, and took 0.3 to 1.0 eV from a metal with trapped electrons, 0.2 ± 0.1 from a hydride's metal and 0.1 ± 0.2 from an O beside a vacancy. Beside a charged defect that was alone, with no free carriers, the shifts would be roughly 0.2 eV higher for each positive charge and lower for each negative one, which can be 100% of them, and that isn't added. The few drawn atoms leave the zero of the shifts with a hole unsure by about 0.04 eV, or 8% of a shift of 0.5 eV. In five defects' cells, a cutoff of 600 eV or four k-points moved r²SCAN's shifts by at most 0.01 eV, or 2% of their mean size. Between gases, such shifts were within about 5% of those of PySCF with all electrons, though each metal had only two or three gases. No larger cell was tried, and no second code has repeated a film.", "lab_check": "Against hydroxyls' measured O 1s shifts in eight crystalline hydroxides and oxyhydroxides, r²SCAN's were 14% (0.16 eV) off on average, mostly too small, which passes our bar of 25%. LAK's and HSE06's were 12% off. In amorphous InGaZnO₄, ZnGa₂O₄ and ZnAl₂O₄, seven separations of O 1s from a metal's line, less the same in that metal's own oxide, were 92% (0.23 eV) off in r²SCAN, which misses that bar, though the sources themselves scatter by 0.1 to 0.3 eV. The shifts of metal–metal bonds in GaSe and InSe had the right sign and were 33% too small, but are too few for a test. No shift at a vacancy or a hydride was checked.", "series": "XPS shifts: oxygen vacancies in amorphous In–Ga–Zn oxide (In:Ga:Zn = 3:1:1)", "cell": {"name": "cell 7, site 151", "atoms_with_no_defect": "In42 Ga14 Zn14 O98", "side_Å": 12.91, "film's_density_g/cm³": 6.27}, "charge": "+2", "metals_about_the_vacant_site_in_the_perfect_film": "In4", "atoms_within_4_Å_of_the_defect_or_described_below,_by_their_numbers_in_this_cell,_xyz_in_Å": "the vacant site: 0.00 0.00 0.00; O 85: 0.06 1.68 0.42; In 5: -1.59 1.00 -1.05; In 34: 2.19 1.07 0.19; In 20: -0.30 0.76 2.33; O 112: 1.74 -0.17 1.84; O 145: -1.48 -0.93 -1.99; In 29: -0.40 -2.54 -1.01; O 156: -1.15 -1.03 2.34; O 90: 1.51 -2.49 -0.18; O 144: -2.87 0.67 0.56; O 135: 0.74 0.71 -3.08; Zn 65: 1.79 -2.11 1.79; O 162: 3.02 0.03 -1.38; In 11: -2.90 -1.39 1.36; O 142: -0.98 2.64 -2.09; O 143: -1.82 -3.01 0.44; O 133: 2.37 2.87 -1.12; O 106: -1.74 2.32 2.58; In 4: 2.59 -2.24 -1.97; O 158: 0.75 -2.61 -2.89; In 31: -0.68 3.72 1.20", "about_this_form": ["A wider search in r²SCAN has since found a lower form at this site and charge.", "The film doesn't go back once this defect is undone, so its changes include a lasting rearrangement."], "atoms": [{"line": "O 1s of atom 145", "is": "the most changed O within 4 Å", "neighbours_(and_how_many_O_each_metal_has)": "In at 2.15 Å (5 O), In at 2.17 Å (5 O), In at 2.27 Å (6 O), In at 2.38 Å (6 O)", "from_the_defect_Å": 2.65, "in_the_perfect_film": "In at 2.09 Å (5 O), In at 2.14 Å (6 O), In at 2.18 Å (6 O), In at 2.31 Å (6 O)", "moved_from_there_Å": 0.23, "initial-state_shift_in_r²SCAN_eV": 0.59, "of_which_the_change_from_the_perfect_film_eV": 0.31, "shift_with_the_hole_eV": {"r²SCAN": 0.32, "LAK": 0.36, "HSE06": 0.36}}, {"line": "In 3d of atom 5", "is": "the most changed metal within 4 Å", "neighbours": "O at 2.04, 2.08, 2.15, 2.32 and 2.37 Å; nearest metal Zn at 3.09 Å", "from_the_defect_Å": 2.16, "in_the_perfect_film": "O at 2.06, 2.09, 2.12, 2.23 and 2.26 Å; nearest metal Zn at 3.12 Å", "moved_from_there_Å": 0.19, "initial-state_shift_in_r²SCAN_eV": 0.36, "of_which_the_change_from_the_perfect_film_eV": 0.28, "shift_with_the_hole_eV": {"r²SCAN": 0.32, "LAK": 0.33, "HSE06": 0.34}}], "other_atoms_within_4_Å": {"columns": "the atom (and its neighbours), its distance from the defect in Å, its initial-state shift in r²SCAN, and the change in that from the perfect film, in eV", "rows": ["O 85 (In4, was In3GaZn) 1.73 0.35 0.27", "In 34 (5 O, was 6 O) 2.45 -0.05 0.04", "In 20 (5 O) 2.47 -0.54 -0.11", "O 112 (In3Zn, was In2Zn2) 2.54 -0.27 0.02", "In 29 (5 O, was 6 O) 2.76 0.31 0.13", "O 156 (In3) 2.80 -0.63 0.29", "O 90 (In2Zn) 2.92 0.13 0.27", "O 144 (In4) 3.00 -0.04 -0.07", "O 135 (In2Ga) 3.24 -0.40 0.20", "Zn 65 (4 O) 3.29 -0.51 -0.06", "O 162 (In3Ga) 3.33 0.08 0.07", "In 11 (5 O) 3.49 -0.43 0.01", "O 142 (InGaZn2, was InGaZn) 3.51 -0.07 -0.23", "O 143 (In3Zn) 3.55 0.14 0.06", "O 133 (In3Zn) 3.88 0.17 0.22", "O 106 (In4) 3.89 -0.09 -0.07", "In 4 (5 O) 3.95 0.50 0.03", "O 158 (In4) 3.97 0.30 0.17", "In 31 (6 O) 3.97 -0.11 0.25"]}, "initial-state_shifts_in_r²SCAN_of_the_cell's_97_O": {"mean_change_from_the_perfect_film_of_the_13_within_4_Å_eV": 0.12, "greatest_eV": {"here": 0.8, "at_the_same_sites_in_the_perfect_film": 0.7}, "number_over_+0.8_eV": {"here": 1, "at_the_same_sites_in_the_perfect_film": 0}}, "rough_addition_to_the_shifts_beside_the_defect_if_it_were_alone,_with_no_background_or_free_carriers,_as_a_point_charge_in_the_film's_calculated_static_permittivity_eV": 0.37, "mean_seconds_for_one_hole_on_16_vCPUs,_with_the_last_two_starting_from_r²SCAN's_orbitals": {"the start in PBEsol": 246, "r²SCAN": 412, "LAK": 550, "HSE06": 2382}, "run_times": ["r²SCAN ground state, with core levels and field gradients, in VASP, 2 runs (167 to 168 atoms): 625 to 641 s each on 16 vCPUs (AMD EPYC, Intel Xeon).", "single points with a core hole in r²SCAN, then LAK, then HSE06, in VASP, 2 runs (167 atoms): 3,567 to 3,618 s each on 16 vCPUs (AMD EPYC, Intel Xeon).", "LAK ground state, with core levels and field gradients, in VASP (167 atoms): 775 s on 16 vCPUs (Intel Xeon).", "HSE06 ground state, with core levels and field gradients, in VASP (167 atoms): 2,779 s on 16 vCPUs (AMD EPYC)."]}